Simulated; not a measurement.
{"formula": "Eu2HI2F", "space_group": "P-4m2", "property": "relaxed structure and formation energy", "method": {"name": "r²SCAN+rVV10", "program": "our DFT code", "known_error": "On layered crystals in our tests, it missed measured formation enthalpies by 0.08 eV per atom and volumes by 1.9% on average. Its competing phases and elements may have used any of our builds. Put on one zero, their energies agreed within 0.13 meV per atom in nine of ten, but about one magnetic run in fifty ended in another state."}, "notes": ["A learned potential took the relaxation's first steps, and DFT finished it. No distortion of lower symmetry was looked for, except any that an order of spins or orbitals brings, so the crystal may be unstable against one.", "The values with spin–orbit coupling rest on a further run, with no atom moved and the spins started along c. All the others leave it out. In our tests on six compounds, our DFT code and VASP differed by 0.01 eV per atom on average in the coupling's effect on the formation energy.", "The hull is built from a list of measured and predicted phases of these elements, in the same method. Most of those were relaxed by a learned potential and then loosely by DFT, which in a few left the potential's cell as it was.", "Our list of phases has no other structure of this formula, so none was compared.", "r²SCAN can make the volume of a compound of divalent Eu 5% too small.", "With spin–orbit coupling a gap in r²SCAN+rVV10 is usually too narrow, so it needn't be nearer the real one than the gap without.", "r²SCAN+rVV10 can choose the wrong magnetic order, or give one to a crystal that really has none."], "values": {"formation_energy_eV_per_atom": -2.207, "energy_above_hull_meV_per_atom": 2, "cohesive_energy_eV_per_atom": 4.03, "band_gap_eV": 1.04, "gap_is_direct": false, "least_direct_gap_eV": 1.07, "density_g_per_cm3": 6.34, "volume_Å3_per_atom": 25.22, "magnetic_order": "ferromagnetic", "kind_of_order_is_decided_in_this_method": true, "net_moment_μB_per_formula_unit": 14.0, "formation_energy_with_spin_orbit_eV_per_atom": -2.193, "band_gap_with_spin_orbit_eV": 0.79, "dimensions_of_bonding": 2, "is_polar": false, "nearest_neighbours_Å": {"Eu–F": 2.47, "Eu–H": 2.47, "Eu–I": 3.34}, "neighbours": {"Eu": "2 H at 2.47 Å, 2 F at 2.47 Å (F–Eu–F 117°) and 4 I at 3.34 Å [EuH₂F₂I₄ square antiprism; 1 more I at 4.12 Å]", "H": "4 Eu at 2.47 Å", "I": "4 Eu at 3.34 Å", "F": "4 Eu at 2.47 Å"}, "shortest_distances_of_other_pairs_Å": {"Eu–Eu": 3.95}, "lowest_mixture_of_other_formulas": [{"formula": "EuIF", "space_group": "P4/nmm", "share_of_atoms": 0.5, "formation_energy_eV_per_atom": -3.071, "structure_is_by_analogy": true}, {"formula": "EuHI", "space_group": "P4/nmm", "share_of_atoms": 0.5, "formation_energy_eV_per_atom": -1.347, "structure_is_by_analogy": true}], "energy_above_that_mixture_meV_per_atom": 2}, "structure": {"cell": {"a": 4.209, "c": 8.542}, "sites": [["Eu", "2g", 0, 0.5, 0.152], ["H", "1a", 0, 0, 0], ["I", "2g", 0, 0.5, 0.6698], ["F", "1b", 0.5, 0.5, 0]], "relaxed_in": "r²SCAN+rVV10", "before_relaxation": {"source": "a calculated one from the Open Quantum Materials Database", "space_group": "P-4m2", "cell": {"a": 4.126, "c": 8.782}, "sites": [["Eu", "2g", 0, 0.5, 0.1409], ["H", "1a", 0, 0, 0], ["I", "2g", 0, 0.5, 0.6805], ["F", "1b", 0.5, 0.5, 0]]}}, "notes_on_the_results": {"notes": ["Through its 2 H, 4 I and 2 F, Eu shares faces with 4 Eu, edges with 4 Eu, and corners with 4 Eu.", "The strongest bonds, judged by their lengths, form layers, and the shortest contact between those is I–I at 4.16 Å.", "The formation energy is relative to distorted bcc Eu (antiferromagnetic in r²SCAN+rVV10), H₂ molecules, solid I₂ and F₂ molecules.", "The band gap is indirect, from a point near k = (0.49, 0.16, 0.5) to Γ. Both edges of the gap belong to the majority spin. The least direct gap within one spin lies at Γ. r²SCAN puts europium's filled 4f states too high, so the real gap may be much wider than r²SCAN's. Here k is in the reciprocal axes of the conventional cell."]}, "run_times": {"relaxation_and_ground_state": ["The learned potential PET-OMat, first guess at the structure, which DFT may not use (6 atoms): 14 s on 4 vCPUs (Intel Xeon).", "Our DFT code, r²SCAN+rVV10 single point, 9 runs (spin-polarised): from 12 s (6 atoms, 64 k-points, light settings) to 2.0 min (24 atoms, 16 k-points, light settings) on 4 vCPUs (Intel Xeon), summing to 5.2 min.", "Our DFT code, r²SCAN+rVV10 relaxation, 2 runs (6 atoms, 64 k-points, spin-polarised): 20 s (2 steps) and 38 s (7 steps) on 4 vCPUs (Intel Xeon).", "Our DFT code, r²SCAN+rVV10 relaxation, 4 runs (spin-polarised): from 12 s (6 atoms, 294 k-points, 2 steps) to 94 s (24 atoms, 128 k-points, 3 steps) on 16 vCPUs (Intel Xeon), summing to 2.6 min.", "Our DFT code, r²SCAN+rVV10 single point with band energies, 2 runs (6 atoms, 512 k-points, spin-polarised): 18 s (bands at 24 k-points) and 23 s (bands at 63 k-points) on 16 vCPUs (Intel Xeon).", "Our DFT code, r²SCAN+rVV10 single point with band energies (6 atoms, 75 k-points, bands at 14 k-points, spin-polarised): 17 s on 4 vCPUs (Intel Xeon).", "Our DFT code, r²SCAN+rVV10+SOC single point with band energies (6 atoms, 75 k-points, bands at 14 k-points): 47 s on 4 vCPUs (Intel Xeon).", "Our DFT code, r²SCAN+rVV10+SOC single point with band energies (6 atoms, 75 k-points, with a search for the band edges over many further k-points): 18 s on 16 vCPUs (Intel Xeon).", "Together these used 88 vCPU-minutes."]}}